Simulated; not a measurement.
{"property": "migration barrier, by several methods", "host": "ZnS", "host_structure": "zinc-blende", "defect": "interstitial Ge", "charge": 0, "unpaired_electrons": 0, "definition": "The highest point of the lowest path that was found on which the guest can travel without end in at least one direction, counted from the defect's lowest form (a form is a relaxed local minimum), at a fixed charge and spin. As for diffusion in equilibrium, the path needn't pass through that form, though a guest that starts there has to get out of it first. The guest may take a host atom's site while that atom stays beside it (within 3.3 Å for the lowest form, unless the path has a lower one, and about 4.7 Å on the way, or 0.3 Å more in the larger cell). It leaves out the energy to form the defect, and any trapping at others. That path is r²SCAN's, for travel in all three dimensions. A rough first look in r²SCAN tried the charges +4, +2 and 0. This one was taken as the lowest of those over part of the gap. It needn't be the stable one at a given Fermi level.", "in_every_method": "The structures are r²SCAN's, in fixed supercells on the host's r²SCAN lattice, and the other methods' values are at those. A method shares the doubts of those that it builds on. There is no zero-point, thermal or spin–orbit term, and the two functionals have no added dispersion term. The values are for supercells with no spin polarisation, and a state with opposite moments on two parts of the defect can be lower.", "check_against_measurements": "Only the two functionals were set against measurements of anything like this defect. The search can miss a lower form or path, which no later method would mend, and a measured barrier can include trapping or be along a harder direction.", "methods": [{"method": "r²SCAN", "program": "dft", "how": "Plane-wave PAW DFT, on the host's r²SCAN lattice, with the supercell fixed and all atoms free. Forms were relaxed from many starts and joined by climbing-image elastic bands, in r²SCAN at 420 eV, in 64 sites with 2×2×2 k-points. The search then went on from its low forms and hops in 216 sites with one mean-value k-point. In all it took 98 relaxations and 68 bands in r²SCAN. r²SCAN's barrier is from single points on the deciding structures, at 520 eV with 2×2×2 k-points. Those runs were made earlier, and aren't among the times below.", "known_error": "It missed 10 loosely measured barriers of interstitials, most in nitrides, by 0.43 eV on average (at worst 1.15 too low).", "barrier_eV": 0.71}, {"method": "HSE06", "program": "dft", "how": "r²SCAN's value, plus the change from r²SCAN to HSE06 in self-consistent single points, in 64 sites at 520 eV with 2×2×2 k-points.", "known_error": "With its own structures it did about as well as r²SCAN on those.", "barrier_eV": 0.69}, {"method": "RPA+ on r²SCAN's orbitals", "program": "dft", "how": "r²SCAN's value, plus the change from r²SCAN to exact exchange with random-phase correlation and a local short-range correction, evaluated once on r²SCAN's orbitals. That is for the whole cell of 64 sites at 500 eV, without the cores' correlation, at the one k-point (½, ½, 0).", "known_error": "It wasn't checked on this sort of defect, and was no nearer than r²SCAN to other guests' measured barriers. Another k-point moved its change by up to 0.24 eV in a test with a small gap, and by 0.03 or less in four others.", "barrier_eV": 0.69, "each_run_with_its_scf": ["15.9 minutes on 32 vCPUs, with 18 GiB", "32.0 minutes on 32 vCPUs, with 18 GiB"]}, {"method": "RPA+ on HSE06's orbitals", "program": "dft", "how": "HSE06's value, plus the change from HSE06 to exact exchange with random-phase correlation and a local short-range correction, evaluated once on HSE06's orbitals. That is for the whole cell of 64 sites at 500 eV, without the cores' correlation, at the one k-point (½, ½, 0).", "known_error": "It wasn't checked on this sort of defect, and was no nearer than r²SCAN to other guests' measured barriers. Other k-points moved its change by up to 0.05 eV in five hops in Si and Ge.", "barrier_eV": 0.69, "each_run_with_its_scf": ["34.5 minutes on 32 vCPUs, with 24 GiB", "29.0 minutes on 32 vCPUs, with 24 GiB"]}, {"method": "CCSD(T) embedded in RPA+", "program": "dft", "how": "The value in RPA+ on HSE06's orbitals, plus the change when coupled cluster with singles, doubles and perturbative triples replaces it for 56 electrons on and around 1 Ge, 1 Zn and 4 S, in the same cell and at the same k-point. It keeps about 8 to 11 virtual natural orbitals for each occupied one, with an MP2 correction for more. The rest of the crystal stays in RPA+.", "known_error": "It wasn't checked on this sort of defect, and was no nearer than r²SCAN to other guests' measured barriers. A larger region or more virtual orbitals moved it by up to 0.03 eV in five simple closed-shell hops.", "barrier_eV": 0.62, "each_run_with_its_scf_and_rpa": ["61.2 minutes on 32 vCPUs, with 38 GiB", "35.9 minutes on 32 vCPUs, with 40 GiB"]}], "warnings_in_those_runs": {"correlation_precision": "With these settings, the correlated method runs partly below double precision."}, "structures": {"about": "r²SCAN's places in the smaller cell, in Å, of the atoms near the change, at the minimum and then at the saddle, where like atoms are paired by nearness. The saddle needn't lie beside the minimum, so the arrows needn't show a single hop, and an atom's periodic image may be nearer to the guest than the place that is shown. A star marks CCSD(T)'s region.", "unit_cell_ang": [[5.389, 0.0, 0.0], [0.0, 5.389, 0.0], [0.0, 0.0, 5.389]], "supercell_ang": [[0.0, -10.778, 0.0], [-10.778, 0.0, 0.0], [0.0, 0.0, -10.778]], "atoms": ["Ge* 0.00 0.00 0.00 → 1.04 -0.49 0.92", "Zn* -1.30 -1.29 1.29 → -1.23 -0.69 0.74", "S* -2.52 -2.52 2.52 → -2.26 -2.16 2.12", "S* -2.29 0.85 -0.86 → -2.27 0.69 -0.73", "S* 0.86 0.86 2.28 → 1.04 1.15 2.60", "S* 0.85 -2.28 -0.86 → 0.75 -2.35 -0.91", "Zn 2.04 2.05 0.68 → 2.14 2.12 0.72", "Zn 2.02 -0.73 3.45 → 2.14 -0.72 3.56", "Zn -0.69 2.04 -2.05 → -0.73 1.95 -1.96", "Zn 2.05 -0.69 -2.05 → 2.01 -0.77 -2.03", "S 3.37 0.64 -0.65 → 3.36 0.68 -0.69", "S 3.33 -2.07 2.06 → 3.35 -2.13 2.11", "Zn 2.02 -3.45 0.72 → 2.01 -3.47 0.67", "Zn -3.56 -0.69 3.56 → -3.50 -0.71 3.44", "Zn -3.56 -3.56 0.68 → -3.49 -3.47 0.67", "Zn -0.69 -3.56 3.55 → -0.73 -3.40 3.39"]}, "run_times": ["r²SCAN single point, in the DFT code, 2 runs (65 atoms): 18 s each on 16 vCPUs (AMD EPYC).", "HSE06 single point, in the DFT code, 2 runs (65 atoms): 96 to 115 s each on 16 vCPUs (AMD EPYC).", "RPA+ single point on r²SCAN's orbitals, in the DFT code, 2 runs (65 atoms): 956 to 1,924 s each on 32 vCPUs (Intel Xeon).", "RPA+ single point on HSE06's orbitals, in the DFT code, 2 runs (65 atoms): 1,744 to 2,072 s each on 32 vCPUs (Intel Xeon).", "CCSD(T) within RPA+ single point on HSE06's orbitals, in the DFT code, 2 runs (65 atoms): 2,152 to 3,677 s each on 32 vCPUs (AMD EPYC, Intel Xeon)."]}